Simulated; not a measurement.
{"formula": "ZnWO4", "space_group": "P2/c", "property": "permittivity and refractive index", "units": {}, "notes": ["The starting structure is a measured one from the Crystallography Open Database, with 12 atoms in the primitive cell.", "The ground states with a U are in PBE+U (U = 6.2 eV on W).", "A method without structure_from relaxed the crystal itself. Its time sums all of its runs on this crystal, with any search of magnetic orders. A method with structure_from starts from that ground state, whose runs its time leaves out, and so does one with relaxed_again_from, which then relaxes the crystal by its own method. Runs on elements and free atoms, which many crystals share, are mostly left out too. Machines differ, so like runs' times can differ severalfold. K-points are counted before symmetry."], "notes_on_several_methods": [{"methods": ["B3LYP", "HSE06", "HSE06+D3", "HSEsol", "PBE0", "r²SCAN0", "r²SCANh"], "note": "The force constants come from a coarser k-mesh than usual, and are corrected by the change that r²SCAN shows between the two."}], "calculated": {"the local density approximation": [{"method": "LDA", "program": "our DFT code", "structure_from": "LDA", "calculation": "the dielectric response", "qualified_as": {"refractive index": "of the electrons alone, at long wavelengths", "birefringence": "of the electrons alone, at long wavelengths; in size"}, "values": {"static permittivity": 17.9, "electronic permittivity": 5.54, "refractive index": 2.35, "birefringence": 0.162}, "details": {"static permittivity": "a mean over directions, with 17.4 along a, 14.4 across it in the plane of a and b, and 21.9 normal to that of the calculated P2/c cell", "electronic permittivity": "a mean over directions, with 5.39 along a, 5.24 across it in the plane of a and b, and 5.99 normal to that of the calculated P2/c cell", "refractive index": "a mean over directions, with 2.32 along a, 2.29 across it in the plane of a and b, and 2.45 normal to that of the calculated P2/c cell"}, "vCPU_hours": 0.52, "longest_run": "Our DFT code, LDA DFPT Γ-point phonons, permittivity and Born charges with their ground state (12 atoms, 108 k-points, 144-point k-mesh for the field's response in a reduced basis): 1.9 min on 16 vCPUs (Intel Xeon)"}], "GGAs": [{"method": "BLYP", "program": "our DFT code", "structure_from": "BLYP", "calculation": "the dielectric response", "qualified_as": {"refractive index": "of the electrons alone, at long wavelengths", "birefringence": "of the electrons alone, at long wavelengths; in size"}, "values": {"static permittivity": 22.2, "electronic permittivity": 5.11, "refractive index": 2.26, "birefringence": 0.209}, "details": {"static permittivity": "a mean over directions, with 21.3 along a, 18.8 across it in the plane of a and b, and 26.5 normal to that of the calculated P2/c cell", "electronic permittivity": "a mean over directions, with 4.97 along a, 4.72 across it in the plane of a and b, and 5.65 normal to that of the calculated P2/c cell", "refractive index": "a mean over directions, with 2.23 along a, 2.17 across it in the plane of a and b, and 2.38 normal to that of the calculated P2/c cell"}, "vCPU_hours": 0.78, "longest_run": "Our DFT code, BLYP DFPT Γ-point phonons, permittivity and Born charges with their ground state (12 atoms, 96 k-points, 384-point k-mesh for the field's response in a reduced basis): 2.9 min on 16 vCPUs (Intel Xeon)"}, {"method": "PBE", "program": "our DFT code", "structure_from": "PBE", "calculation": "the dielectric response", "qualified_as": {"refractive index": "of the electrons alone, at long wavelengths", "birefringence": "of the electrons alone, at long wavelengths; in size"}, "values": {"static permittivity": 20.8, "electronic permittivity": 5.23, "refractive index": 2.29, "birefringence": 0.181}, "details": {"static permittivity": "a mean over directions, with 20.5 along a, 17.2 across it in the plane of a and b, and 24.6 normal to that of the calculated P2/c cell", "electronic permittivity": "a mean over directions, with 5.07 along a, 4.89 across it in the plane of a and b, and 5.71 normal to that of the calculated P2/c cell", "refractive index": "a mean over directions, with 2.25 along a, 2.21 across it in the plane of a and b, and 2.39 normal to that of the calculated P2/c cell"}, "vCPU_hours": 0.77, "longest_run": "Our DFT code, PBE DFPT Γ-point phonons, permittivity and Born charges with their ground state (12 atoms, 108 k-points): 2.9 min on 16 vCPUs (Intel Xeon)"}, {"method": "PBEsol", "program": "our DFT code", "structure_from": "PBEsol", "calculation": "the dielectric response", "qualified_as": {"refractive index": "of the electrons alone, at long wavelengths", "birefringence": "of the electrons alone, at long wavelengths; in size"}, "values": {"static permittivity": 18.9, "electronic permittivity": 5.43, "refractive index": 2.33, "birefringence": 0.166}, "details": {"static permittivity": "a mean over directions, with 18.6 along a, 15.4 across it in the plane of a and b, and 22.8 normal to that of the calculated P2/c cell", "electronic permittivity": "a mean over directions, with 5.28 along a, 5.13 across it in the plane of a and b, and 5.89 normal to that of the calculated P2/c cell", "refractive index": "a mean over directions, with 2.3 along a, 2.27 across it in the plane of a and b, and 2.43 normal to that of the calculated P2/c cell"}, "vCPU_hours": 0.49, "longest_run": "Our DFT code, PBEsol DFPT Γ-point phonons, permittivity and Born charges with their ground state (12 atoms, 108 k-points, 144-point k-mesh for the field's response in a reduced basis): 1.8 min on 16 vCPUs (Intel Xeon)"}, {"method": "revPBE", "program": "our DFT code", "structure_from": "revPBE", "calculation": "the dielectric response", "qualified_as": {"refractive index": "of the electrons alone, at long wavelengths", "birefringence": "of the electrons alone, at long wavelengths; in size"}, "values": {"static permittivity": 22.6, "electronic permittivity": 5.07, "refractive index": 2.25, "birefringence": 0.209}, "details": {"static permittivity": "a mean over directions, with 22.4 along a, 19.3 across it in the plane of a and b, and 26.1 normal to that of the calculated P2/c cell", "electronic permittivity": "a mean over directions, with 4.94 along a, 4.67 across it in the plane of a and b, and 5.59 normal to that of the calculated P2/c cell", "refractive index": "a mean over directions, with 2.22 along a, 2.16 across it in the plane of a and b, and 2.37 normal to that of the calculated P2/c cell"}, "vCPU_hours": 0.52, "longest_run": "Our DFT code, revPBE DFPT Γ-point phonons, permittivity and Born charges with their ground state (12 atoms, 96 k-points, 384-point k-mesh for the field's response in a reduced basis): 1.9 min on 16 vCPUs (AMD EPYC)"}, {"method": "RPBE", "program": "our DFT code", "structure_from": "RPBE", "calculation": "the dielectric response", "qualified_as": {"refractive index": "of the electrons alone, at long wavelengths", "birefringence": "of the electrons alone, at long wavelengths; in size"}, "caution": "Some of these results are doubtful; see the notes after them.", "values": {"static permittivity": 11.2, "electronic permittivity": 3.72, "refractive index": 1.93, "birefringence": 0.489}, "details": {"static permittivity": "a mean over directions, with 11.3 along a, 3.85 across it in the plane of a and b, and 18.5 normal to that of the calculated P2/c cell", "electronic permittivity": "a mean over directions, with 3.98 along a, 2.67 across it in the plane of a and b, and 4.49 normal to that of the calculated P2/c cell", "refractive index": "a mean over directions, with 2 along a, 1.64 across it in the plane of a and b, and 2.12 normal to that of the calculated P2/c cell"}, "vCPU_hours": 1.1, "longest_run": "Our DFT code, RPBE DFPT Γ-point phonons, permittivity and Born charges with their ground state (12 atoms, 60 k-points, 96-point k-mesh for the field's response in a reduced basis): 4.0 min on 16 vCPUs (Intel Xeon)", "notes_on_the_results": {"notes": ["Its relaxation moved far from the starting structure, so its bonding may differ from the real crystal's."]}}], "GGAs with dispersion forces": [{"method": "PBE+D3", "program": "our DFT code", "structure_from": "PBE+D3", "calculation": "the dielectric response", "qualified_as": {"refractive index": "of the electrons alone, at long wavelengths", "birefringence": "of the electrons alone, at long wavelengths; in size"}, "values": {"static permittivity": 19.2, "electronic permittivity": 5.28, "refractive index": 2.3, "birefringence": 0.169}, "details": {"static permittivity": "a mean over directions, with 18.9 along a, 15.4 across it in the plane of a and b, and 23.3 normal to that of the calculated P2/c cell", "electronic permittivity": "a mean over directions, with 5.12 along a, 4.98 across it in the plane of a and b, and 5.75 normal to that of the calculated P2/c cell", "refractive index": "a mean over directions, with 2.26 along a, 2.23 across it in the plane of a and b, and 2.4 normal to that of the calculated P2/c cell"}, "vCPU_hours": 0.43, "longest_run": "Our DFT code, PBE+D3 DFPT Γ-point phonons, permittivity and Born charges with their ground state (12 atoms, 108 k-points): 97 s on 16 vCPUs (Intel Xeon)"}, {"method": "revPBE+D3", "program": "our DFT code", "structure_from": "revPBE+D3", "calculation": "the dielectric response", "qualified_as": {"refractive index": "of the electrons alone, at long wavelengths", "birefringence": "of the electrons alone, at long wavelengths; in size"}, "values": {"static permittivity": 19.1, "electronic permittivity": 5.23, "refractive index": 2.29, "birefringence": 0.168}, "details": {"static permittivity": "a mean over directions, with 18.9 along a, 15.2 across it in the plane of a and b, and 23.2 normal to that of the calculated P2/c cell", "electronic permittivity": "a mean over directions, with 5.07 along a, 4.93 across it in the plane of a and b, and 5.69 normal to that of the calculated P2/c cell", "refractive index": "a mean over directions, with 2.25 along a, 2.22 across it in the plane of a and b, and 2.39 normal to that of the calculated P2/c cell"}, "vCPU_hours": 0.48, "longest_run": "Our DFT code, revPBE+D3 DFPT Γ-point phonons, permittivity and Born charges with their ground state (12 atoms, 108 k-points): 1.8 min on 16 vCPUs (Intel Xeon)"}], "meta-GGAs": [{"method": "r²SCAN", "program": "our DFT code", "structure_from": "r²SCAN", "calculation": "the dielectric response", "qualified_as": {"refractive index": "of the electrons alone, at long wavelengths", "birefringence": "of the electrons alone, at long wavelengths; in size"}, "values": {"static permittivity": 17.8, "electronic permittivity": 4.9, "refractive index": 2.21, "birefringence": 0.16}, "details": {"static permittivity": "a mean over directions, with 17.2 along a, 14.3 across it in the plane of a and b, and 21.9 normal to that of the calculated P2/c cell", "electronic permittivity": "a mean over directions, with 4.76 along a, 4.63 across it in the plane of a and b, and 5.33 normal to that of the calculated P2/c cell", "refractive index": "a mean over directions, with 2.18 along a, 2.15 across it in the plane of a and b, and 2.31 normal to that of the calculated P2/c cell"}, "vCPU_hours": 1.3, "longest_run": "Our DFT code, r²SCAN DFPT Γ-point phonons, permittivity and Born charges with their ground state (12 atoms, 72 k-points, 288-point k-mesh for the field's response in a reduced basis, 8×8×8 k-mesh for the sum of the electric susceptibility): 5.0 min on 16 vCPUs (Intel Xeon)"}, {"method": "r²SCAN", "program": "VASP 6.6.1", "structure_from": "r²SCAN", "calculation": "the dielectric response", "qualified_as": {"refractive index": "of the electrons alone, at long wavelengths", "birefringence": "of the electrons alone, at long wavelengths; in size"}, "notes": ["VASP calculated the response to a field from finite fields, and the vibrations at Γ from displacements in r²SCAN, for the crystal as our DFT code relaxed it."], "values": {"static permittivity": 17.2, "electronic permittivity": 4.85, "refractive index": 2.2, "birefringence": 0.158}, "details": {"static permittivity": "a mean over directions, with 16.6 along a, 13.9 across it in the plane of a and b, and 21.1 normal to that of the calculated P2/c cell", "electronic permittivity": "a mean over directions, with 4.7 along a, 4.59 across it in the plane of a and b, and 5.28 normal to that of the calculated P2/c cell", "refractive index": "a mean over directions, with 2.17 along a, 2.14 across it in the plane of a and b, and 2.3 normal to that of the calculated P2/c cell"}}, {"method": "r²SCAN", "program": "our DFT code", "structure_from": "r²SCAN+rVV10", "calculation": "the dielectric response", "qualified_as": {"refractive index": "of the electrons alone, at long wavelengths", "birefringence": "of the electrons alone, at long wavelengths; in size"}, "values": {"electronic permittivity": 4.94, "refractive index": 2.22, "birefringence": 0.156}, "details": {"electronic permittivity": "a mean over directions, with 4.8 along a, 4.67 across it in the plane of a and b, and 5.36 normal to that of the calculated P2/c cell", "refractive index": "a mean over directions, with 2.19 along a, 2.16 across it in the plane of a and b, and 2.31 normal to that of the calculated P2/c cell"}, "vCPU_hours": 1.6, "longest_run": "Our DFT code, r²SCAN+rVV10 finite-difference Γ-point phonons with their ground state (12 atoms, 72 k-points): 4.0 min on 16 vCPUs (Intel Xeon)", "time_is_shared_with": ["r²SCAN+rVV10"]}, {"method": "r²SCAN", "program": "our DFT code", "structure_from": "r²SCAN+D4", "calculation": "the dielectric response", "qualified_as": {"refractive index": "of the electrons alone, at long wavelengths", "birefringence": "of the electrons alone, at long wavelengths; in size"}, "values": {"electronic permittivity": 4.93, "refractive index": 2.22, "birefringence": 0.158}, "details": {"electronic permittivity": "a mean over directions, with 4.78 along a, 4.65 across it in the plane of a and b, and 5.34 normal to that of the calculated P2/c cell", "refractive index": "a mean over directions, with 2.19 along a, 2.16 across it in the plane of a and b, and 2.31 normal to that of the calculated P2/c cell"}, "vCPU_hours": 1.0, "longest_run": "Our DFT code, r²SCAN DFPT permittivity and Born charges with their ground state (12 atoms, 72 k-points, 288-point k-mesh for the field's response in a reduced basis): 2.8 min on 16 vCPUs (Intel Xeon)", "time_is_shared_with": ["r²SCAN+D4"]}, {"method": "r²SCAN+D3", "program": "our DFT code", "structure_from": "r²SCAN+D3", "calculation": "the dielectric response", "qualified_as": {"refractive index": "of the electrons alone, at long wavelengths", "birefringence": "of the electrons alone, at long wavelengths; in size"}, "values": {"static permittivity": 17.4, "electronic permittivity": 4.93, "refractive index": 2.22, "birefringence": 0.157}, "details": {"static permittivity": "a mean over directions, with 16.8 along a, 13.8 across it in the plane of a and b, and 21.5 normal to that of the calculated P2/c cell", "electronic permittivity": "a mean over directions, with 4.79 along a, 4.66 across it in the plane of a and b, and 5.35 normal to that of the calculated P2/c cell", "refractive index": "a mean over directions, with 2.19 along a, 2.16 across it in the plane of a and b, and 2.31 normal to that of the calculated P2/c cell"}, "vCPU_hours": 0.74, "longest_run": "Our DFT code, r²SCAN+D3 DFPT Γ-point phonons, permittivity and Born charges with their ground state (12 atoms, 72 k-points, 288-point k-mesh for the field's response in a reduced basis): 2.8 min on 16 vCPUs (Intel Xeon)"}, {"method": "r²SCAN+D4", "program": "our DFT code", "structure_from": "r²SCAN+D4", "calculation": "the dielectric response", "values": {"static permittivity": 17.4}, "details": {"static permittivity": "a mean over directions, with 16.8 along a, 13.9 across it in the plane of a and b, and 21.6 normal to that of the calculated P2/c cell"}, "vCPU_hours": 1.0, "longest_run": "Our DFT code, r²SCAN DFPT permittivity and Born charges with their ground state (12 atoms, 72 k-points, 288-point k-mesh for the field's response in a reduced basis): 2.8 min on 16 vCPUs (Intel Xeon)", "time_is_shared_with": ["r²SCAN"]}, {"method": "r²SCAN+rVV10", "program": "our DFT code", "structure_from": "r²SCAN+rVV10", "calculation": "the dielectric response", "values": {"static permittivity": 17.3}, "details": {"static permittivity": "a mean over directions, with 16.7 along a, 13.7 across it in the plane of a and b, and 21.3 normal to that of the calculated P2/c cell"}, "vCPU_hours": 1.6, "longest_run": "Our DFT code, r²SCAN+rVV10 finite-difference Γ-point phonons with their ground state (12 atoms, 72 k-points): 4.0 min on 16 vCPUs (Intel Xeon)", "time_is_shared_with": ["r²SCAN"]}], "functionals with a Hubbard U": [{"method": "PBE+U", "program": "our DFT code", "structure_from": "PBE+U", "calculation": "the dielectric response", "qualified_as": {"refractive index": "of the electrons alone, at long wavelengths", "birefringence": "of the electrons alone, at long wavelengths; in size"}, "values": {"static permittivity": 20.6, "electronic permittivity": 5.1, "refractive index": 2.26, "birefringence": 0.176}, "details": {"static permittivity": "a mean over directions, with 20.2 along a, 17.3 across it in the plane of a and b, and 24.4 normal to that of the calculated P2/c cell", "electronic permittivity": "a mean over directions, with 4.96 along a, 4.79 across it in the plane of a and b, and 5.54 normal to that of the calculated P2/c cell", "refractive index": "a mean over directions, with 2.23 along a, 2.19 across it in the plane of a and b, and 2.35 normal to that of the calculated P2/c cell"}, "vCPU_hours": 0.45, "longest_run": "Our DFT code, PBE+U DFPT Γ-point phonons, permittivity and Born charges with their ground state (12 atoms, 72 k-points, 288-point k-mesh for the field's response in a reduced basis): 1.7 min on 16 vCPUs (Intel Xeon)"}], "hybrid functionals": [{"method": "B3LYP", "program": "our DFT code", "structure_from": "B3LYP", "calculation": "the dielectric response", "qualified_as": {"refractive index": "of the electrons alone, at long wavelengths", "birefringence": "of the electrons alone, at long wavelengths; in size"}, "values": {"static permittivity": 19.4, "electronic permittivity": 4.46, "refractive index": 2.11, "birefringence": 0.16}, "details": {"static permittivity": "a mean over directions, with 18.8 along a, 15.9 across it in the plane of a and b, and 23.4 normal to that of the calculated P2/c cell", "electronic permittivity": "a mean over directions, with 4.34 along a, 4.19 across it in the plane of a and b, and 4.85 normal to that of the calculated P2/c cell", "refractive index": "a mean over directions, with 2.08 along a, 2.05 across it in the plane of a and b, and 2.2 normal to that of the calculated P2/c cell"}, "vCPU_hours": 7.8, "longest_run": "Our DFT code, B3LYP DFPT permittivity and Born charges with their ground state (12 atoms, 72 k-points): 14 min on 16 vCPUs (Intel Xeon)"}, {"method": "HSE06", "program": "our DFT code", "structure_from": "HSE06", "calculation": "the dielectric response", "qualified_as": {"refractive index": "of the electrons alone, at long wavelengths", "birefringence": "of the electrons alone, at long wavelengths; in size"}, "values": {"static permittivity": 18.4, "electronic permittivity": 4.44, "refractive index": 2.11, "birefringence": 0.142}, "details": {"static permittivity": "a mean over directions, with 18.4 along a, 15 across it in the plane of a and b, and 21.7 normal to that of the calculated P2/c cell", "electronic permittivity": "a mean over directions, with 4.32 along a, 4.21 across it in the plane of a and b, and 4.79 normal to that of the calculated P2/c cell", "refractive index": "a mean over directions, with 2.08 along a, 2.05 across it in the plane of a and b, and 2.19 normal to that of the calculated P2/c cell"}, "vCPU_hours": 11, "longest_run": "Our DFT code, HSE06 DFPT Γ-point phonons with their ground state (12 atoms, 36 k-points): 23 min on 16 vCPUs (Intel Xeon)"}, {"method": "HSE06+D3", "program": "our DFT code", "structure_from": "HSE06+D3", "calculation": "the dielectric response", "qualified_as": {"refractive index": "of the electrons alone, at long wavelengths", "birefringence": "of the electrons alone, at long wavelengths; in size"}, "values": {"static permittivity": 17.0, "electronic permittivity": 4.49, "refractive index": 2.12, "birefringence": 0.133}, "details": {"static permittivity": "a mean over directions, with 16.9 along a, 13.6 across it in the plane of a and b, and 20.5 normal to that of the calculated P2/c cell", "electronic permittivity": "a mean over directions, with 4.36 along a, 4.28 across it in the plane of a and b, and 4.83 normal to that of the calculated P2/c cell", "refractive index": "a mean over directions, with 2.09 along a, 2.07 across it in the plane of a and b, and 2.2 normal to that of the calculated P2/c cell"}, "vCPU_hours": 9.2, "longest_run": "Our DFT code, HSE06 DFPT permittivity and Born charges with their ground state (12 atoms, 24 k-points, 32-point k-mesh for the field's response in a reduced basis, 3×3×3 k-mesh for the exact exchange in that response): 17 min on 16 vCPUs (AMD EPYC)"}, {"method": "HSEsol", "program": "our DFT code", "structure_from": "HSEsol", "calculation": "the dielectric response", "qualified_as": {"refractive index": "of the electrons alone, at long wavelengths", "birefringence": "of the electrons alone, at long wavelengths; in size"}, "values": {"static permittivity": 17.2, "electronic permittivity": 4.55, "refractive index": 2.13, "birefringence": 0.135}, "details": {"static permittivity": "a mean over directions, with 17.2 along a, 13.9 across it in the plane of a and b, and 20.6 normal to that of the calculated P2/c cell", "electronic permittivity": "a mean over directions, with 4.43 along a, 4.33 across it in the plane of a and b, and 4.89 normal to that of the calculated P2/c cell", "refractive index": "a mean over directions, with 2.1 along a, 2.08 across it in the plane of a and b, and 2.21 normal to that of the calculated P2/c cell"}, "vCPU_hours": 10, "longest_run": "Our DFT code, HSEsol DFPT permittivity and Born charges with their ground state (12 atoms, 24 k-points, 32-point k-mesh for the field's response in a reduced basis, 3×3×3 k-mesh for the exact exchange in that response): 19 min on 16 vCPUs (Intel Xeon)"}, {"method": "PBE0", "program": "our DFT code", "structure_from": "PBE0", "calculation": "the dielectric response", "qualified_as": {"refractive index": "of the electrons alone, at long wavelengths", "birefringence": "of the electrons alone, at long wavelengths; in size"}, "values": {"static permittivity": 18.1, "electronic permittivity": 4.42, "refractive index": 2.1, "birefringence": 0.14}, "details": {"static permittivity": "a mean over directions, with 18.1 along a, 14.7 across it in the plane of a and b, and 21.5 normal to that of the calculated P2/c cell", "electronic permittivity": "a mean over directions, with 4.3 along a, 4.19 across it in the plane of a and b, and 4.76 normal to that of the calculated P2/c cell", "refractive index": "a mean over directions, with 2.07 along a, 2.05 across it in the plane of a and b, and 2.18 normal to that of the calculated P2/c cell"}, "vCPU_hours": 4.7, "longest_run": "Our DFT code, PBE0 DFPT Γ-point phonons with their ground state (12 atoms, 36 k-points): 7.6 min on 16 vCPUs (Intel Xeon)"}, {"method": "r²SCAN with independent particles and HSE06's gap", "program": "our DFT code", "structure_from": "r²SCAN", "calculation": "an absorption spectrum", "qualified_as": {"electronic permittivity": "a mean over directions"}, "values": {"electronic permittivity": 4.92}, "vCPU_hours": 0.99, "longest_run": "Our DFT code, r²SCAN single point with independent-particle optics (12 atoms, 120 k-points, 42 empty bands): 10 min on 4 vCPUs (Intel Xeon)", "time_is_shared_with": ["r²SCAN with independent particles and HSE06's gap, at 589 nm", "r²SCAN with independent particles and HSE06's gap, at long wavelengths"]}, {"method": "r²SCAN with independent particles and HSE06's gap, at 589 nm", "program": "our DFT code", "structure_from": "r²SCAN", "calculation": "an absorption spectrum", "qualified_as": {"refractive index": "a mean over directions", "birefringence": "in size"}, "values": {"refractive index": 2.29, "birefringence": 0.153}, "vCPU_hours": 0.99, "longest_run": "Our DFT code, r²SCAN single point with independent-particle optics (12 atoms, 120 k-points, 42 empty bands): 10 min on 4 vCPUs (Intel Xeon)", "time_is_shared_with": ["r²SCAN with independent particles and HSE06's gap", "r²SCAN with independent particles and HSE06's gap, at long wavelengths"]}, {"method": "r²SCAN with independent particles and HSE06's gap, at long wavelengths", "program": "our DFT code", "structure_from": "r²SCAN", "calculation": "an absorption spectrum", "qualified_as": {"refractive index": "a mean over directions", "birefringence": "in size"}, "values": {"refractive index": 2.22, "birefringence": 0.137}, "vCPU_hours": 0.99, "longest_run": "Our DFT code, r²SCAN single point with independent-particle optics (12 atoms, 120 k-points, 42 empty bands): 10 min on 4 vCPUs (Intel Xeon)", "time_is_shared_with": ["r²SCAN with independent particles and HSE06's gap", "r²SCAN with independent particles and HSE06's gap, at 589 nm"]}, {"method": "r²SCAN0", "program": "our DFT code", "structure_from": "r²SCAN0", "calculation": "the dielectric response", "qualified_as": {"refractive index": "of the electrons alone, at long wavelengths", "birefringence": "of the electrons alone, at long wavelengths; in size"}, "values": {"static permittivity": 16.6, "electronic permittivity": 4.28, "refractive index": 2.07, "birefringence": 0.132}, "details": {"static permittivity": "a mean over directions, with 16.3 along a, 13.2 across it in the plane of a and b, and 20.3 normal to that of the calculated P2/c cell", "electronic permittivity": "a mean over directions, with 4.16 along a, 4.07 across it in the plane of a and b, and 4.6 normal to that of the calculated P2/c cell", "refractive index": "a mean over directions, with 2.04 along a, 2.02 across it in the plane of a and b, and 2.15 normal to that of the calculated P2/c cell"}, "vCPU_hours": 8.2, "longest_run": "Our DFT code, r²SCAN0 DFPT Γ-point phonons with their ground state (12 atoms, 36 k-points): 18 min on 16 vCPUs (Intel Xeon)"}, {"method": "r²SCANh", "program": "our DFT code", "structure_from": "r²SCANh", "calculation": "the dielectric response", "qualified_as": {"refractive index": "of the electrons alone, at long wavelengths", "birefringence": "of the electrons alone, at long wavelengths; in size"}, "values": {"static permittivity": 17.3, "electronic permittivity": 4.6, "refractive index": 2.15, "birefringence": 0.148}, "details": {"static permittivity": "a mean over directions, with 16.8 along a, 13.8 across it in the plane of a and b, and 21.2 normal to that of the calculated P2/c cell", "electronic permittivity": "a mean over directions, with 4.47 along a, 4.36 across it in the plane of a and b, and 4.98 normal to that of the calculated P2/c cell", "refractive index": "a mean over directions, with 2.11 along a, 2.09 across it in the plane of a and b, and 2.23 normal to that of the calculated P2/c cell"}, "vCPU_hours": 9.4, "longest_run": "Our DFT code, r²SCANh DFPT Γ-point phonons with their ground state (12 atoms, 36 k-points): 26 min on 16 vCPUs (Intel Xeon)"}]}}